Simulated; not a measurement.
{"formula": "PdAu6Al2", "space_group": "C2/m", "property": "electric field gradients and quadrupole couplings", "method": {"name": "r²SCAN", "program": "our DFT code", "known_error": "These runs use's own PAW data, which differ from the ground state's."}, "notes": ["The gradients are for atoms at rest. Vzz is the tensor's principal value of largest size. A coupling is the size of eQVzz/h, for the isotope's tabulated quadrupole moment Q (Stone, IAEA, INDC(NDS)-0833, 2021). A site's number counts its element's sites in the structure's order.", "Spin–orbit coupling is left out, which can move the gradients at and beside Au. In our tests it moved some heavy elements' by next to nothing, and Bi's in Bi₂Se₃ by over half."], "caution": "Some of these results are doubtful; see the notes after them.", "values": {"sites": {"Pd": {"Vzz_1e21_V_per_m2": -4.39, "asymmetry": 0.38, "isotope": "105Pd", "quadrupole_coupling_size_MHz": 70.0, "highest_NQR_line_MHz": 20.5}, "Au1": {"Vzz_1e21_V_per_m2": -14.4, "asymmetry": 0.71, "Vzz_axis": "at 44° to its shortest bond (to Al)", "isotope": "197Au", "quadrupole_coupling_size_MHz": 191, "highest_NQR_line_MHz": 103}, "Au2": {"Vzz_1e21_V_per_m2": -13.9, "asymmetry": 0.11, "Vzz_axis": "at 73° to its shortest bond (to Al)", "isotope": "197Au", "quadrupole_coupling_size_MHz": 184, "highest_NQR_line_MHz": 92.2}, "Au3": {"Vzz_1e21_V_per_m2": 8.48, "asymmetry": 0.38, "Vzz_axis": "at 39° to its shortest bond (to Al)", "isotope": "197Au", "quadrupole_coupling_size_MHz": 112, "highest_NQR_line_MHz": 57.4}, "Al": {"Vzz_1e21_V_per_m2": 1.3, "asymmetry": 0.77, "isotope": "27Al", "quadrupole_coupling_size_MHz": 4.62, "highest_NQR_line_MHz": 1.27}}}, "structure": {"cell": {"a": 12.209, "b": 3.874, "c": 9.211, "beta": 136}, "sites": [["Pd", "2a", 0, 0, 0], ["Au", "4i", 0.0516, 0, 0.3571], ["Au", "4i", 0.3367, 0, 0.3311], ["Au", "4i", 0.3373, 0, 0.0085], ["Al", "4i", 0.3432, 0, 0.7158]], "relaxed_in": "r²SCAN", "starting_structure": "a calculated one from the Alexandria database"}, "ground_state": {"method": "r²SCAN", "program": "our DFT code", "energy_above_hull_meV_per_atom": 26, "magnetic_order": "none"}, "notes_on_the_results": {"notes": ["By Löwdin's projections in our DFT code, Au1's d orbitals hold 9.67 electrons, and dxy + dx²−y² − (dxz + dyz)/2 − dz² is −0.01, with z along the axis of Vzz; Au2's d orbitals hold 9.71 electrons, and dxy + dx²−y² − (dxz + dyz)/2 − dz² is 0.00, with z along the axis of Vzz; Au3's d orbitals hold 9.71 electrons, and dxy + dx²−y² − (dxz + dyz)/2 − dz² is −0.01, with z along the axis of Vzz. These counts move charge from anions to cations, so they compare only between sites with like neighbours, and to about 0.03 electron. A positive imbalance makes Vzz more positive, but uneven p orbitals, which aren't counted, often outweigh it.", "The gradient at Pd is what is left of large parts that cancel. In our repeats of gradients over 0.3 × 10²¹ V/m² that passed our other checks, our DFT code's and VASP's sizes differed by over a quarter at 3 of 36 sites of Pd.", "The gradient at Au1, Au2 and Au3 is less sure than the known error says. Those of linear gold(I) were 11 to 38% too small, and those of square-planar gold(III) up to 1.9 mm/s off, most of all where the measured one is near zero.", "At Pd and Al, a coarser mesh of k-points may change the gradient by up to a quarter, or by 0.04 × 10²¹ V/m² where it is small.", "The remaining notes are on the crystal's structure and ground state.", "The crystal's relaxation moved far from the starting structure."]}, "run_times": {"this_property": ["Our DFT code, r²SCAN single point with electric field gradients (9 atoms, 2,700 k-points): 47 s on 16 vCPUs (Intel Xeon).", "Our DFT code, r²SCAN single point with electric field gradients on a coarser k-mesh as a check (9 atoms, 1,280 k-points): 2.8 min on 4 vCPUs (Intel Xeon).", "Our DFT code, r²SCAN single point (9 atoms, 648 k-points): 15 s on 16 vCPUs (AMD EPYC).", "Together these used 28 vCPU-minutes."]}}